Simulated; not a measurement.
{"formula": "Ca3Rh2(SeO3)6", "space_group": "R-3c", "property": "band gap", "method": {"name": "HSE06, without phonons or spin–orbit coupling, but for the values that name the coupling", "program": "dft", "known_error": "In our tests on 13 compounds of Ru, Rh or Os without moments, to which it gave under 2.3 eV, HSE06's gap was always wider than the measured one, by 0.35 eV on average."}, "notes": ["If this gap lies between the filled and the empty d levels of Rh, excitations within that shell can absorb light far below it.", "Coordinates of k are in the reciprocal axes of the conventional cell."], "values": {"band_gap_eV": 3.63, "gap_type": "direct", "valence_top_at": "zone-boundary point k = (0, 0.5, 1)", "conduction_bottom_at": "zone-boundary point k = (0, 0.5, 1)", "least_direct_gap_eV": 3.63, "band_gap_with_spin_orbit_eV": 3.59}, "structure": {"cell": {"a": 8.489, "c": 39.378}, "sites": [["Ca", "18e", 0.4076, 0, 0.25], ["Rh", "6a", 0, 0, 0.25], ["Rh", "6b", 0, 0, 0], ["Se", "36f", 0.0119, 0.2984, 0.8035], ["O", "36f", 0.0608, 0.2298, 0.3913], ["O", "36f", 0.0661, 0.211, 0.032], ["O", "36f", 0.0948, 0.2207, 0.2183]], "relaxed_in": "r²SCAN", "starting_structure": "a guess, made by putting other elements into another crystal's structure, and relaxing or resizing it with learned potentials"}, "ground_state": {"method": "r²SCAN", "program": "dft", "energy_above_hull_meV_per_atom": 0, "band_gap_eV": 2.18, "magnetic_order": "none"}, "notes_on_the_results": {"notes": ["The gap with spin–orbit coupling is HSE06's, less the 0.04 eV that the coupling takes from the gap in r²SCAN on this structure."]}, "run_times": {"this_property": ["HSE06 single point with band energies (58 atoms, 16 k-points, bands at 2 k-points): 49 s on 32 vCPUs (AMD EPYC).", "r²SCAN+SOC single point with band energies (58 atoms, 16 k-points, with a search for the band edges over many further k-points): 99 s on 16 vCPUs (Intel Xeon).", "Together these used 53 vCPU-minutes.", "Of these, the runs added for a study of the band edges with spin–orbit coupling (methods run: r²SCAN+SOC) used 26 vCPU-minutes.", "A calculation may also rest on runs that weren't added for it."]}}